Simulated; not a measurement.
{"step": "CHOH* → COH* + H*", "face": "NiAl(110)", "about": "Part of a network of reactions for the thermal atomic layer deposition of NiAl on itself. The slab was cut from the crystal at rev-vdW-DF2's lattice (a = 2.881 Å), and is 6.2 Å thick, with its lowest 50% of atoms held and Al and Ni outermost. In rev-vdW-DF2 it had the lowest surface energy of 8 endings of 5 low-index faces that aren't polar, each in its smallest cell, at chemical potentials midway between those of the film's equilibria with its two neighbouring solids. In rev-vdW-DF2's tests of this slab with Cl, CO and an adatom, a finer k-mesh than the energies' moved an energy of adsorption by up to 0.02 eV (1.2%), a wider cell (where the site was the same) by 0.01 eV (1.1%), and more held layers by 0.04 eV (2.9%), where the percentages are of those energies' mean size.", "method": "Plane-wave PAW DFT in our DFT code. rev-vdW-DF2 made the structures and vibrations, from starts that learned potentials proposed, and r²SCAN+rVV10, optB88-vdW and RPBE are single points on those structures. optB88-vdW is close kin to rev-vdW-DF2, so their agreement shows little, and RPBE has no dispersion, so it binds large fragments too weakly. A star marks what is adsorbed. Each fragment is alone in its cell on a clean face, where a film that grows is crowded and rough. Energies are electronic, with no zero-point energy unless they say so. The slab is Al32Ni32, with its lowest 32 atoms held, in a cell of 0.94 nm² by 22.5 Å, with a dipole correction. Its k-mesh is 2×2 shifted for structures and 3×3 for energies, which are extrapolated from a Gaussian smearing of 0.2 eV. Each energy had a search for lower electronic states. rev-vdW-DF2's also tested for a magnet, and the other methods have spin only where it found one. Wavenumbers are with the slab held still, so by the reduced mass the stretch of a bond to one of its atoms is too low, by up to about half where that atom is much the lighter. Reactants and products are each at their lowest found, and apart, from runs that aren't among those timed here. Atoms count as bonded within 1.22 times the sum of their covalent radii plus 0.1 Å, and hollows of different stacking aren't told apart.", "search": "The learned potential PET-MAD began 18 scans and 40 guesses with the bonds half made, and refined the lowest, which it also tried at 24 other places. Another learned potential climbed from 32 copies of the lowest tops. DFT tried 2 of the lowest paths, and a lower one may exist. Moves between sites and conformers are taken to be faster than the step. One calculator jumped between all these structures, which is the likely cause of any warning on its trajectory's energy.", "known_errors": ["Against 15 barriers of small molecules on Ru, Rh, Ir and NiAl, derived from measurements (three are those of functionals that match molecular beams, one of them RPBE), the mean absolute error was 0.41 eV (46% of the mean size) in rev-vdW-DF2, 0.50 (55%) in r²SCAN+rVV10, 0.35 (39%) in optB88-vdW and 0.16 (18%) in RPBE. On average rev-vdW-DF2 put the 7 from the gas 0.56 eV (77%) too low, the 5 splittings on the surface 0.29 eV (31%) too low and the 3 recombinations 0.28 eV (22%) too high. In rev-vdW-DF2, 29 differences between them of over 0.2 eV (0.87 on average) were 58% off, and 86% had the right sign. So rev-vdW-DF2 missed our pass mark (0.2 eV and 25%, with differences under 50% off and 85% right in sign). RPBE met it. Trends between faces are barely tested. No measured case had a halogen, a precursor or a large ligand, or was on Mo or a silicide.", "A random 162 steps were searched again on PET-MAD alone, about three times as hard and from another seed. In rev-vdW-DF2 its top was over 0.1 eV lower (about 14% of a typical barrier) in 24, and that much higher in 11. Only 10 of the lower ones were converged saddles that lead to the products, and those were at most 0.5 eV lower.", "As a test of the program alone, VASP made r²SCAN+rVV10 single points on the same structures for 1099 steps of smaller fragments without spin. Its barriers differed from our DFT code's by a mean 0.004 eV (0.6% of their mean size), and by at most 0.03."], "outcome": "The top is a saddle that was converged on DFT's forces, with a negative curvature along its mode. DFT relaxations from its two sides gave the structures before and after it. Those could stop at 0.05 eV/Å, so either may be a shelf and no true minimum.", "top_above_the_reactants_eV": {"rev-vdW-DF2": 0.75, "r²SCAN+rVV10": 0.71, "optB88-vdW": 0.9, "RPBE": 0.64, "range": "0.26 eV, 35% of their mean size (0.19 eV without RPBE)"}, "reaction_energy_eV": {"rev-vdW-DF2": -0.02, "r²SCAN+rVV10": -0.1, "optB88-vdW": 0.11, "RPBE": -0.1, "range": "0.21 eV, of values near zero (0.21 eV without RPBE)", "signs": "differ"}, "rates": {"about": "By transition-state theory, at kT/h over the highest in free energy of the top and the two sides, with no tunnelling, diffusion or count of equivalent paths. Where two fragments meet, a constant is per site, and is to be multiplied by both coverages. The adsorbate's atoms vibrate harmonically on a rigid slab, with imaginary modes and those under 50 cm⁻¹ raised to that, which understates the entropy of what is loosely bound.", "°C": [200, 300, 400], "forward": {"rev-vdW-DF2_zero_point_change_to_the_top_eV": -0.15, "rev-vdW-DF2_prefactor_over_the_top_at_300_°C_per_s": "3.3e+13", "log10_rate_constant_per_s": {"rev-vdW-DF2": [7.0, 8.2, 9.1], "r²SCAN+rVV10": [7.4, 8.6, 9.4], "optB88-vdW": [5.4, 6.9, 8.0], "RPBE": [8.1, 9.1, 9.9], "range": [2.7, 2.2, 1.9], "range_without_RPBE": [2.0, 1.7, 1.4]}}, "backward": {"rev-vdW-DF2_zero_point_change_to_the_top_eV": 0.0, "rev-vdW-DF2_prefactor_over_the_top_at_300_°C_per_s": "1.1e+13", "log10_rate_constant_per_s": {"rev-vdW-DF2": [4.8, 6.3, 7.3], "r²SCAN+rVV10": [4.4, 6.0, 7.0], "optB88-vdW": [4.6, 6.1, 7.2], "RPBE": [5.1, 6.5, 7.5], "range": [0.7, 0.5, 0.5], "range_without_RPBE": [0.4, 0.3, 0.3]}}}, "in_rev-vdW-DF2": {"apart": {"CHOH*": "C to 2 Al and 1 Ni; O to 1 Al", "COH*": "C to 2 Al and 2 Ni", "H*": "H to 1 Al and 2 Ni"}, "along_the_path": {"before": {"eV_against_the_top_on_the_structures_mesh": -0.27, "parting_C1–H2_Å": 1.1, "bonded": "C to 1 Al and 1 Ni"}, "top": {"eV_against_the_top_on_the_structures_mesh": 0.0, "parting_C1–H2_Å": 1.53, "bonded": "C to 2 Al and 2 Ni; H to 1 Ni"}, "after": {"eV_against_the_top_on_the_structures_mesh": -0.78, "parting_C1–H2_Å": 3.06, "bonded": "C to 2 Al and 2 Ni; H to 1 Al and 2 Ni"}}, "at_the_top": {"bonds_to_the_slab_Å": {"C1–Ni(s)": [1.92, 1.94], "C1–Al(s)": [2.23, 2.52], "H2–Ni(s)": [1.49]}, "own_bonds_Å": {"C1–O3": 1.38, "O3–H4": 0.98}, "bader_charge_e": -0.86, "bader_charges_e": {"C1": -0.34, "H2": -0.04, "O3": -1.05, "H4": 0.56}, "work_function_eV": {"clean": 4.89, "with_it": 4.7}, "d_band_centre_of_the_bonded_atoms_when_clean_eV": -1.53, "largest_move_of_a_slab_atom_Å": 0.25, "wavenumbers_cm-1": "643i 107 197 268 296 378 454 565 1028 1216 1980 3575", "structure_Å": "C1 0.00 0.00 1.14; H2 -1.29 -0.76 1.42; O3 0.17 0.12 2.50; H4 0.79 0.86 2.66; Al(s) -1.80 1.31 -0.03; Al(s) 1.56 -1.11 0.00; Ni(s) 0.71 1.33 -0.06; Ni(s) -1.02 -1.22 0.03"}}, "run_times": ["a search for a fragment's poses with the learned potential PET-MAD (68 atoms): 144 s on 16 vCPUs (AMD EPYC).", "a search for a step's saddles with the learned potential PET-MAD (68 atoms): 710 s on 16 vCPUs (AMD EPYC).", "rev-vdW-DF2 search for a saddle and its ends in our DFT code, with the learned potential PET-MAD choosing the steps (68 atoms): 498 s on 16 vCPUs (AMD EPYC).", "rev-vdW-DF2 relaxation of a slab in our DFT code (64 atoms): 23 s on 16 vCPUs (AMD EPYC).", "rev-vdW-DF2 single point on a slab in our DFT code, with a search for lower electronic states, 3 runs (64 to 68 atoms): 11 to 185 s each on 16 vCPUs (AMD EPYC).", "r²SCAN+rVV10 single point on a slab in our DFT code, with a search for lower electronic states, 2 runs (64 to 68 atoms): 71 to 81 s each on 16 vCPUs (AMD EPYC).", "optB88-vdW single point on a slab in our DFT code, with a search for lower electronic states, 2 runs (64 to 68 atoms): 18 to 28 s each on 16 vCPUs (AMD EPYC).", "RPBE single point on a slab in our DFT code, with a search for lower electronic states, 2 runs (64 to 68 atoms): 17 to 30 s each on 16 vCPUs (AMD EPYC).", "searches for saddles and their ends with a learned potential, and not DFT (68 atoms): 15 s on one shared H100.", "rev-vdW-DF2 force constants of an adsorbate by finite differences in our DFT code (68 atoms): 249 s on 16 vCPUs (AMD EPYC)."]}